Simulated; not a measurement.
{"formula": "CePdBi", "space_group": "F-43m", "property": "band gap", "method": {"name": "HSE06, without phonons or spin–orbit coupling", "program": "dft", "known_error": "We have no test on such magnets, and in our tests on 44 magnetic insulators of 3d metals HSE06 missed the measured gap by 0.7 eV on average."}, "notes": ["Whether the gap is direct is judged in the zone of the magnetic cell, which is twice as large as the crystal's primitive cell and folds its bands.", "Spin–orbit coupling, which is left out, may narrow or close this gap.", "In our tests on 266 insulators with bismuth, it took 0.45 eV off the gap in the median, and up to 1.7.", "HSE06 with spin–orbit coupling isn't set up here for magnets.", "The remaining notes are on the crystal's structure and ground state.", "r²SCAN leaves the 4f electron of trivalent Ce at the Fermi level, which can make an insulator a metal. A partly filled 4f shell has several states in r²SCAN, and a calculation can end in one that is up to 0.1 eV per atom above the lowest.", "The ground state's two gaps alone don't show whether spin–orbit coupling has inverted the bands.", "r²SCAN+rVV10 can choose the wrong magnetic order, or give one to a crystal that really has none."], "caution": "The crystal's structure or ground state is in some doubt; see the notes after the results.", "values": {"band_gap_eV": 0.52, "gap_type": "indirect", "least_direct_gap_eV": 1.09, "band_gap_with_spin_orbit_eV": null}, "structure": {"cell": {"a": 6.827}, "sites": [["Ce", "4a", 0, 0, 0], ["Pd", "4c", 0.25, 0.25, 0.25], ["Bi", "4b", 0.5, 0.5, 0.5]], "relaxed_in": "r²SCAN+rVV10", "starting_structure": "a calculated one from the Materials Project"}, "ground_state": {"method": "r²SCAN+rVV10", "program": "dft", "energy_above_hull_meV_per_atom": 0, "band_gap_eV": 0.44, "band_gap_with_spin_orbit_eV": 0.32, "magnetic_order": "antiferromagnetic", "kind_of_order_is_decided_in_this_method": false}, "notes_on_the_results": {"notes": ["The remaining notes are on the crystal's structure and ground state.", "The magnetic order is undecided, since the lowest states are too close to rank with confidence.", "The gap depends on the order: in r²SCAN+rVV10 and on the same k-points, another state, with a net moment of 1.0 μB per formula unit, has a gap that is 0.14 eV narrower."]}, "run_times": {"this_property": ["HSE06 single point with band energies, 2 runs (6 atoms, 49 k-points, bands at 4 k-points, spin-polarised): 83 s to 1.7 min each on 16 vCPUs (AMD EPYC).", "PBEsol+U single point, 3 runs (6 atoms, 25 k-points, spin-polarised): 6 to 11 s each on 4 vCPUs (AMD EPYC), summing to 27 s.", "PBEsol+U search for the lowest filling of the orbitals (6 atoms, 25 k-points, spin-polarised, light settings): 8 s on 4 vCPUs (AMD EPYC).", "Together these used 52 vCPU-minutes."]}}